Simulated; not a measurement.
{"property": "binding of a point defect to a dislocation", "host": "GaAs", "host_structure": "zinc-blende", "dislocation": "90° Shockley partial", "burgers_vector": "1/6⟨112⟩, 2.31 Å long", "line": "⟨110⟩", "glide_plane": "{111}", "core": "Ga core", "form": "glide set, with the double-period reconstruction", "defect": "P in place of As", "series": ["Substitutes for As, and its vacancy, at the 90° Shockley partial (Ga core; double period) in GaAs, by defect", "P in place of As at the dislocations of GaAs, by dislocation"], "definition": "The defect's energy in the perfect crystal less that at its best place found at the core, each over the same cell without it, so that a positive value means attraction. The defect is defined by the atoms added and removed, and may take any shape. The main value has the Fermi level at the middle of each method's own gap, and on each side the charge that HSE06 makes stable there, among those found. The cores' own bands keep their filling.", "cell": "A periodic cell of 576 atoms, 16.0 Å long along the line, has two straight dislocations of opposite sign, joined by a ribbon of intrinsic stacking fault. Each lies 20 Å from the nearest other, and the cell was strained to cancel its mean stress, except along the line. The two cores are chemically unlike, and can carry opposite charges, which shifts each one's electrostatic potential. One dislocation takes the defect.", "method": "Plane-wave PAW DFT in our DFT code, at 0 K, with no vibrations or spin–orbit coupling. Every run has a cutoff of 330 eV (the middle of its fade, and below the program's default for many elements), with our DFT code's larger frozen core for As, and Gaussian smearing of 0.01 eV. r²SCAN relaxed the structures, at its own lattice. The values in HSE06 and a dielectric-dependent r²SCAN hybrid (8.6% exact exchange, which is 1/ε∞ in r²SCAN) are single points on those. Each supercell's energy follows our DFT code's search for lower electronic states, magnetic ones included. The reference is a perfect supercell of 576 atoms with the same length along the line. Forces are under 0.02 eV/Å, at the k-point (¼, ¼, ¼). Charged cells have Kumagai and Oba's correction, with r²SCAN's static permittivity (a mean of 13.7), and the two cells are aligned by the potential at the atoms farthest from the cores. A charge counts only where our own test finds its carriers bound to the defect, and not spread through the cell or along a core. A carrier that only a hybrid's own relaxation would trap is missed.", "search": "At the core the learned potential PET-MAD made 64 relaxations, from unlike sites and from random leaps. At each charge of the main search another learned potential relaxed 44 starts. DFT relaxed 22 structures: the lowest of those and some sites picked for their strain or bonding, and at other charges its own lowest and some with a bond opened. The perfect crystal was searched likewise, with 3 in DFT.", "known_errors": "This kind of calculation missed its small check against measurements. In Si, r²SCAN binds neutral O 44% and neutral B 90% more strongly than measured, and neutral Au 53% more weakly, though measurements average over sites. A weaker check of sites, mostly against images of nitride alloys, passed with 9 of 10: in eight cases in GaN, AlN and diamond (four from one experiment) r²SCAN puts the solute on the observed side of the core, as its size alone would, and in GaN it picks the dislocation that gathers more Al, but not the one that gathers more Mg. Binding energies in other hosts, and the charge levels, are unchecked. In 15 repeats, a cell with 1.8 times the atoms changed r²SCAN's binding by 0.025 eV (3%) on average, and by up to 0.08 eV (20%) for a charged dopant in GaAs. In 5, a longer line changed it by 0.016 eV (1%) on average. In 29 random cases, two searches from different seeds, one twice as wide and neither with exchanges of atoms, gave main values within 0.05 eV in 25. For a vacancy and an interstitial in SiC they differed by 0.6 and 0.7 eV (19 and 66%). In 6 cases the energy at some charge differed by over 0.1 eV, so the other charges and the levels are less sure. On 67 bindings in 14 semiconductors, r²SCAN in VASP differed by 0.024 eV (2%) on average, and at most by 0.18 eV (43%), for Cu in InP. That leaves out five in which VASP ended in another spin state, and those in which it gave no value. In 58 tests of r²SCAN, PBEsol and RPBE on small cells, these settings gave forces within 0.5% of those at 600 eV with the default cores.", "charge": {"at_the_core": 0, "in_the_perfect_crystal": 0}, "binding_energy_eV": {"r²SCAN": 0.1, "HSE06": 0.1, "dielectric-dependent r²SCAN hybrid": 0.1}, "by_charge": {"+3": {"r²SCAN at the core": "4 Ga at 2.34–2.38 Å, 1.0 μB, but not stable while the clean core is neutral, so the core itself may hold these carriers", "r²SCAN in the perfect crystal": "not calculated"}, "+2": {"r²SCAN at the core": "4 Ga at 2.34–2.39 Å, 0.0 μB, but not stable while the clean core is neutral, so the core itself may hold these carriers", "r²SCAN in the perfect crystal": "leaves holes in a band"}, "0": {"r²SCAN at the core": "4 Ga at 2.33–2.37 Å, 0.0 μB", "r²SCAN in the perfect crystal": "4 Ga at 2.39 Å, 0.0 μB", "binding_eV": {"r²SCAN": 0.1, "HSE06": 0.1}}, "−2": {"r²SCAN at the core": "changes the other dislocation's bonds, probably by passing carriers to it", "r²SCAN in the perfect crystal": "leaves electrons in a band"}}, "charge_levels": {"about": "Transitions between the charges that count, in eV above the perfect crystal's valence edge, so with no shallow, hydrogen-like ones. HSE06 has only the charges that r²SCAN makes stable in or near its gap, at the core or in the crystal. The core's are given only within the window in which the clean core stays neutral, as judged by the clean array's bands and by opening a bond to trap two carriers. Here it's narrowed by a deeper trap, which separate runs found by relaxing a guest's charged form without the guest.", "r²SCAN": {"crystal's_gap": 0.96, "in_the_perfect_crystal": "none found", "window": [0.25, 0.82], "at_the_core": "none found", "binding_eV_with_the_Fermi_level_at_the_window's_ends": [0.1, 0.1]}, "HSE06": {"crystal's_gap": 1.36, "in_the_perfect_crystal": "none found", "window": [1.19], "at_the_core": "none found", "binding_eV_with_the_Fermi_level_at_the_window's_ends": [0.1, 0.1]}}, "by_place": {"about": "r²SCAN's binding at each unlike place that it relaxed, with the charge 0 there and in the perfect crystal. It leaves out 1 where the defect didn't hold that charge or the other dislocation changed, which may be lower.", "columns": ["x from the core's middle (Å)", "y", "the clean site's volume (% over the crystal's)", "nearest atoms", "binding (eV)"], "rows": [[3.3, 3.0, -3.4, "4 Ga at 2.33–2.37 Å", 0.1], [-3.4, 3.0, -2.4, "4 Ga at 2.35–2.39 Å", 0.09], [-4.3, -0.4, -2.8, "4 Ga at 2.35–2.41 Å", 0.06], [-10.5, -10.2, 0.2, "4 Ga at 2.39 Å", 0.0, "between the dislocations"], [0.7, -0.4, 2.0, "4 Ga at 2.35–2.45 Å", -0.02], [-2.4, -3.5, 8.1, "4 Ga at 2.42–2.54 Å", -0.2]]}, "structures_in_r²SCAN": {"about": "Of the main states. Atoms are given in Å from the guest, with z along the line, and at the core y normal to {111}. The crystal's nearest neighbours are 2.45 Å apart. A Löwdin charge depends on its basis, and suits only a comparison of the two places.", "clean_core": {"period_ang": 8.02, "in_8.02_ang_of_line": {"rings_of_3_4_5_or_7_atoms": {"5": 4, "7": 8}, "atoms_without_their_four_usual_neighbours": {"Ga bonded to 3 As and 1 Ga": 4}}, "shortest_and_longest_bonds_ang": {"Ga–As": [2.4, 2.6], "Ga–Ga": [2.47, 2.47]}, "least_and_greatest_bond_angle_deg": [92, 136]}, "at_the_core": {"ang_from_the_core's_middle": 4.5, "side": "the extra half-plane's (compressed)", "clean_site's_Voronoi_volume_percent_over_the_crystal's": -3.4, "clean_site's_neighbours": {"Ga": 4}, "nearest_atoms": "4 Ga at 2.33–2.37 Å", "ang_off_its_site": 0.01, "host_atoms_that_moved_over_0.3_bonds": 0, "Lowdin_charge_e": -0.07, "moment_added_to_the_cell_muB": 0.0, "atoms": ["P 0.00 0.00 0.00", "Ga 2.22 0.72 0.00", "Ga -1.11 0.80 1.92", "Ga -1.09 0.68 -1.99", "Ga -0.45 -2.32 0.26", "Ga -2.70 -2.38 1.30", "As 0.58 -3.32 -1.81", "As -3.37 -0.07 1.89", "As 3.32 -0.14 -1.99", "As -1.09 3.14 -2.01", "As 3.35 -0.14 2.00", "As -1.08 3.22 2.00", "As 2.35 3.16 0.01", "As -0.07 -0.13 3.94", "As -3.39 -0.09 -2.10", "As -0.07 -0.14 -4.04", "As 0.85 -3.39 2.05", "Ga 2.97 -2.58 -1.95"]}, "in_the_perfect_crystal": {"nearest_atoms": "4 Ga at 2.39 Å", "ang_off_its_site": 0.0, "host_atoms_that_moved_over_0.3_bonds": 0, "Lowdin_charge_e": -0.07, "moment_added_to_the_cell_muB": 0.0, "relaxation_volume_from_the_cell's_pressure_ang3": -5.4, "atoms": ["P 0.00 0.00 0.00", "Ga 0.00 -2.39 0.00", "Ga 2.25 0.80 0.00", "Ga -1.12 0.79 -1.95", "Ga -1.13 0.80 1.95", "As -1.15 3.26 -1.99", "As -1.15 3.26 1.99", "As -3.45 0.00 -1.99", "As 1.15 -3.26 1.99", "As 2.30 3.26 0.00", "As 3.45 0.00 1.99", "As -3.45 0.00 1.99", "As 1.15 -3.26 -1.99", "As -2.30 -3.26 0.00", "As 3.45 0.00 -1.99", "As 0.00 0.00 3.99", "As 0.00 0.00 -3.99"]}}, "run_times": ["r²SCAN relaxation of the host alone in the dipole's cell, with a search for lower electronic states, in our DFT code (576 atoms): 49 s on one H100.", "a search of a defect's sites and shapes, with the learned potential PET-MAD, 2 runs (576 atoms): 234 to 249 s each on 16 vCPUs (AMD EPYC).", "r²SCAN relaxation of the defect in the dipole's cell, with a search for lower electronic states, in our DFT code, 22 runs (576 atoms): 46 to 665 s each on one H100.", "relaxations with a learned potential, and not DFT, 7 runs (576 atoms): 3 to 10 s each on one shared H100.", "r²SCAN relaxation of the host after the guest has left, in the dipole's cell, with a search for lower electronic states, in our DFT code, 2 runs (576 atoms): 67 to 85 s each on one H100.", "HSE06 single point of the defect in the dipole's cell, with a search for lower electronic states, in our DFT code, 4 runs (576 atoms): 101 to 112 s each on one H100.", "HSE06 single point of the host alone in the dipole's cell, with a search for lower electronic states, in our DFT code (576 atoms): 87 s on one H200.", "r²SCAN relaxation of carriers that the clean core traps, in the dipole's cell, with a search for lower electronic states, in our DFT code, 2 runs (576 atoms): 49 to 93 s each on one H200.", "HSE06 single point of carriers that the clean core traps, in the dipole's cell, with a search for lower electronic states, in our DFT code (576 atoms): 87 s on one H200.", "dielectric-dependent r²SCAN hybrid single point of the defect in the dipole's cell, with a search for lower electronic states, in our DFT code (576 atoms): 128 s on one H100.", "dielectric-dependent r²SCAN hybrid single point of the host alone in the dipole's cell, with a search for lower electronic states, in our DFT code (576 atoms): 120 s on one H200.", "r²SCAN relaxation of the host alone in the perfect supercell, with a search for lower electronic states, in our DFT code (576 atoms): 41 s on one H100.", "r²SCAN relaxation of the defect in the perfect supercell, with a search for lower electronic states, in our DFT code, 3 runs (576 atoms): 44 to 58 s each on one H100.", "HSE06 single point of the defect in the perfect supercell, with a search for lower electronic states, in our DFT code (576 atoms): 99 s on one H100.", "HSE06 single point of the host alone in the perfect supercell, with a search for lower electronic states, in our DFT code (576 atoms): 87 s on one H200.", "dielectric-dependent r²SCAN hybrid single point of the defect in the perfect supercell, with a search for lower electronic states, in our DFT code (576 atoms): 128 s on one H100.", "dielectric-dependent r²SCAN hybrid single point of the host alone in the perfect supercell, with a search for lower electronic states, in our DFT code (576 atoms): 114 s on one H200."]}